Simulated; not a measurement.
{"step": "cyclo[C(CC)CCCHCHCH]* → cyclo[C(C)CCCHCHCH]* + C*", "face": "Ru(10-15)", "about": "Part of a network of reactions for the thermal atomic layer deposition of Ru on itself. The slab was cut from the crystal at rev-vdW-DF2's lattice (a = 2.711, c = 4.276 Å), and is 7.2 Å thick, with its lowest 50% of atoms held. It has narrow (0001) terraces, between steps of both close-packed sorts. In rev-vdW-DF2's tests of this slab with Cl, CO and an adatom, a finer k-mesh than the energies' moved an energy of adsorption by up to 0.01 eV (0.6%), a wider cell (where the site was the same) by 0.01 eV (0.6%), and more held layers by 0.13 eV (7.0%), where the percentages are of those energies' mean size.", "method": "Plane-wave PAW DFT in our DFT code. rev-vdW-DF2 made the structures and vibrations, from starts that learned potentials proposed, and r²SCAN+rVV10, optB88-vdW and RPBE are single points on those structures. optB88-vdW is close kin to rev-vdW-DF2, so their agreement shows little, and RPBE has no dispersion, so it binds large fragments too weakly. A star marks what is adsorbed. Each fragment is alone in its cell on a clean face, where a film that grows is crowded and rough. Energies are electronic, with no zero-point energy unless they say so. The slab is Ru80, with its lowest 40 atoms held, in a cell of 1.35 nm² by 25 Å, with a dipole correction. Its k-mesh is 2×2 shifted for structures and 3×3 for energies, which are extrapolated from a Gaussian smearing of 0.2 eV. Each energy had a search for lower electronic states. rev-vdW-DF2's also tested for a magnet, and the other methods have spin only where it found one. Wavenumbers are with the slab held still, so by the reduced mass the stretch of a bond to one of its atoms is too low, by up to about half where that atom is much the lighter. Reactants and products are each at their lowest found, and apart, from runs that aren't among those timed here. Atoms count as bonded within 1.22 times the sum of their covalent radii plus 0.1 Å, and hollows of different stacking aren't told apart.", "search": "The learned potential PET-MAD began 18 scans and 40 guesses with the bonds half made, and refined the lowest, which it also tried at 24 other places. Another learned potential climbed from 32 copies of the lowest tops. DFT tried 4 of the lowest paths, and a lower one may exist. Moves between sites and conformers are taken to be faster than the step. One calculator jumped between all these structures, which is the likely cause of any warning on its trajectory's energy.", "known_errors": ["Against 15 barriers of small molecules on Ru, Rh, Ir and NiAl, derived from measurements (three are those of functionals that match molecular beams, one of them RPBE), the mean absolute error was 0.41 eV (46% of the mean size) in rev-vdW-DF2, 0.50 (55%) in r²SCAN+rVV10, 0.35 (39%) in optB88-vdW and 0.16 (18%) in RPBE. On average rev-vdW-DF2 put the 7 from the gas 0.56 eV (77%) too low, the 5 splittings on the surface 0.29 eV (31%) too low and the 3 recombinations 0.28 eV (22%) too high. In rev-vdW-DF2, 29 differences between them of over 0.2 eV (0.87 on average) were 58% off, and 86% had the right sign. So rev-vdW-DF2 missed our pass mark (0.2 eV and 25%, with differences under 50% off and 85% right in sign). RPBE met it. Trends between faces are barely tested. No measured case had a halogen, a precursor or a large ligand, or was on Mo or a silicide.", "A random 162 steps were searched again on PET-MAD alone, about three times as hard and from another seed. In rev-vdW-DF2 its top was over 0.1 eV lower (about 14% of a typical barrier) in 24, and that much higher in 11. Only 10 of the lower ones were converged saddles that lead to the products, and those were at most 0.5 eV lower.", "As a test of the program alone, VASP made r²SCAN+rVV10 single points on the same structures for 1099 steps of smaller fragments without spin. Its barriers differed from our DFT code's by a mean 0.004 eV (0.6% of their mean size), and by at most 0.03."], "outcome": "The top is a saddle that was converged on DFT's forces, with a negative curvature along its mode. DFT relaxations from its two sides gave the structures before and after it. Those could stop at 0.05 eV/Å, so either may be a shelf and no true minimum.", "top_above_the_reactants_eV": {"rev-vdW-DF2": 1.47, "r²SCAN+rVV10": 1.51, "optB88-vdW": 1.5, "RPBE": 1.52, "range": "0.05 eV, 3% of their mean size (0.04 eV without RPBE)"}, "reaction_energy_eV": {"rev-vdW-DF2": -0.1, "r²SCAN+rVV10": -0.2, "optB88-vdW": 0.01, "RPBE": -0.08, "range": "0.21 eV, of values near zero (0.21 eV without RPBE)", "signs": "too near zero to tell"}, "rates": {"about": "By transition-state theory, at kT/h over the highest in free energy of the top and the two sides, with no tunnelling, diffusion or count of equivalent paths. Where two fragments meet, a constant is per site, and is to be multiplied by both coverages. The adsorbate's atoms vibrate harmonically on a rigid slab, with imaginary modes and those under 50 cm⁻¹ raised to that, which understates the entropy of what is loosely bound.", "°C": [200, 300, 400], "forward": {"rev-vdW-DF2_zero_point_change_to_the_top_eV": -0.07, "rev-vdW-DF2_prefactor_over_the_top_at_300_°C_per_s": "9.1e+12", "log10_rate_constant_per_s": {"rev-vdW-DF2": [-2.1, 0.6, 2.5], "r²SCAN+rVV10": [-2.5, 0.3, 2.2], "optB88-vdW": [-2.3, 0.4, 2.3], "RPBE": [-2.5, 0.2, 2.2], "range": [0.4, 0.4, 0.3], "range_without_RPBE": [0.4, 0.3, 0.3]}}, "backward": {"rev-vdW-DF2_zero_point_change_to_the_top_eV": -0.03, "rev-vdW-DF2_prefactor_over_the_top_at_300_°C_per_s": "7.7e+12", "log10_rate_constant_per_s": {"rev-vdW-DF2": [-3.6, -0.7, 1.4], "r²SCAN+rVV10": [-5.0, -1.9, 0.4], "optB88-vdW": [-2.7, 0.0, 2.0], "RPBE": [-3.9, -0.9, 1.2], "range": [2.3, 1.9, 1.6], "range_without_RPBE": [2.3, 1.9, 1.6]}}}, "in_rev-vdW-DF2": {"apart": {"cyclo[C(CC)CCCHCHCH]*": "C to 3 Ru; C to 2 Ru (×3); C to 1 Ru (×4)", "C*": "C to 5 Ru", "cyclo[C(C)CCCHCHCH]*": "C to 3 Ru; C to 1 Ru (×3); C to 2 Ru (×2)"}, "along_the_path": {"before": {"eV_against_the_top_on_the_structures_mesh": -1.46, "parting_C1–C2_Å": 1.4, "bonded": "C to 3 Ru; C to 2 Ru (×3); C to 1 Ru (×4)"}, "top": {"eV_against_the_top_on_the_structures_mesh": 0.0, "parting_C1–C2_Å": 2.09, "bonded": "C to 3 Ru; C to 2 Ru (×3); C to 1 Ru (×4)"}, "after": {"eV_against_the_top_on_the_structures_mesh": -0.6, "parting_C1–C2_Å": 2.88, "bonded": "C to 3 Ru (×3); C to 1 Ru (×4); C to 2 Ru"}}, "at_the_top": {"bonds_to_the_slab_Å": {"C1–Ru(s)": [1.94, 2.0, 2.0], "C2–Ru(s)": [1.91, 2.11], "C3–Ru(s)": [2.52], "C4–Ru(s)": [2.12, 2.13], "C5–Ru(s)": [2.03, 2.34], "C6–Ru(s)": [2.36], "C8–Ru(s)": [2.5], "C10–Ru(s)": [2.18]}, "own_bonds_Å": {"C2–C3": 1.44, "C3–C4": 1.45, "C4–C5": 1.44, "C5–C6": 1.47, "C6–C8": 1.44, "C3–C10": 1.46, "C8–C10": 1.44}, "bader_charge_e": -1.64, "bader_charges_e": {"C1": -0.55, "C2": -0.34, "C3": -0.02, "C4": -0.28, "C5": -0.29, "C6": -0.12, "C8": -0.11, "C10": -0.13}, "work_function_eV": {"clean": 4.87, "with_it": 4.56}, "d_band_centre_of_the_bonded_atoms_when_clean_eV": -1.46, "largest_move_of_a_slab_atom_Å": 0.18, "wavenumbers_cm-1": "341i 184 197 236 272 275 363 419 451 460 476 477 536 589 627 635 705 754 832 845 913 957 985 1103 1157 1185 1247 1284 1354 1371 3039 3060 3072", "structure_Å": "C1 0.00 0.00 -0.07; C2 0.91 1.77 0.55; C3 0.49 3.06 1.06; C4 -0.69 3.68 0.49; C5 -0.79 5.11 0.47; C6 0.15 5.98 1.19; H7 -0.23 6.93 1.58; C8 1.23 5.32 1.87; H9 1.82 5.88 2.60; C10 1.40 3.89 1.84; H11 2.11 3.42 2.52; Ru(s) 0.30 1.42 -1.44; Ru(s) 0.60 -1.33 -1.43; Ru(s) -1.85 -0.19 -0.63; Ru(s) 2.68 1.57 -0.15; Ru(s) 2.40 4.26 -0.07; Ru(s) -0.02 4.09 -1.49; Ru(s) -2.10 2.58 -0.64; Ru(s) -2.45 5.24 -0.69; Ru(s) 1.90 6.93 -0.07"}}, "run_times": ["a search for a fragment's poses with the learned potential PET-MAD (91 atoms): 1,145 s on 16 vCPUs (Intel Xeon).", "a search for a step's saddles with the learned potential PET-MAD (91 atoms): 1,859 s on 16 vCPUs (Intel Xeon).", "rev-vdW-DF2 search for a saddle and its ends in our DFT code, with the learned potential PET-MAD choosing the steps, 2 runs (91 atoms): 815 to 2,663 s each on 16 vCPUs (Intel Xeon).", "rev-vdW-DF2 relaxation of a slab in our DFT code (80 atoms): 45 s on 16 vCPUs (AMD EPYC).", "rev-vdW-DF2 single point on a slab in our DFT code, with a search for lower electronic states, 3 runs (80 to 91 atoms): 31 to 597 s each on 16 vCPUs (AMD EPYC).", "r²SCAN+rVV10 single point on a slab in our DFT code, with a search for lower electronic states, 2 runs (80 to 91 atoms): 170 to 1,022 s each on 16 vCPUs (AMD EPYC, Intel Xeon).", "optB88-vdW single point on a slab in our DFT code, with a search for lower electronic states, 2 runs (80 to 91 atoms): 45 to 92 s each on 16 vCPUs (AMD EPYC).", "RPBE single point on a slab in our DFT code, with a search for lower electronic states, 2 runs (80 to 91 atoms): 39 to 134 s each on 16 vCPUs (AMD EPYC, Intel Xeon).", "searches for saddles and their ends with a learned potential, and not DFT (91 atoms): 26 s on one shared H100.", "rev-vdW-DF2 force constants of an adsorbate by finite differences in our DFT code, 2 runs (91 atoms): 824 to 2,379 s each on 16 vCPUs (AMD EPYC, Intel Xeon)."]}